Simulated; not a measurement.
{"formula": "K2AgZnCl5", "space_group": "Cmc2_1", "property": "effective masses", "method": {"name": "r²SCAN+rVV10 without spin–orbit coupling or phonons, as the bare bands' conductivity masses, averaged over each edge's carriers at 300 K", "program": "The DFT code and BoltzTraP2 26.3.1", "known_error": "We have no test on bands as narrow as its holes', whose masses depend strongly on the functional, and whose real carriers often hop as small polarons, while in our tests the electrons' masses of 12 semiconductors were 8% off HSE06's."}, "notes": ["A carrier's mass is the harmonic mean over directions.", "The distance to the next band is the least at one k-point, among the states within 0.1 eV of the edge.", "Values are capped at 50 mₑ. A heavier mass is only rough, and the interpolation's noise can make it far too light.", "Coordinates of k are in the reciprocal axes of the conventional cell.", "The remaining notes are on the crystal's structure and ground state.", "r²SCAN+rVV10 puts Cu's and Ag's filled d levels too high, so such a compound's gap is typically 1 to 2 eV too narrow, and can close."], "values": {"electron_mass_mₑ": 0.47, "electron_masses_by_direction_mₑ": {"along a": 0.32, "along c": 0.54, "along b": 0.73}, "electron_density_of_states_mass_mₑ": 0.48, "effective_density_of_conduction_states_at_300_K_per_cm3": 8.4e+18, "conduction_bottom_at": "Γ", "distance_to_the_next_conduction_band_eV": 0.57, "hole_mass_mₑ": 4.2, "hole_masses_by_direction_mₑ": {"along a": 1.6, "along c": 14, "along b": "over 50"}, "hole_density_of_states_mass_mₑ": 6.6, "effective_density_of_valence_states_at_300_K_per_cm3": 4.2e+20, "valence_top_at": "zone-boundary point k = (0, 1, 0)", "distance_to_the_next_valence_band_eV": 0.0}, "structure": {"cell": {"a": 3.961, "b": 18.058, "c": 12.556}, "sites": [["K", "4a", 0, 0.1317, 0], ["K", "4a", 0, 0.1249, 0.368], ["Ag", "4a", 0, 0.2273, 0.7131], ["Zn", "4a", 0, 0.4365, 0.1196], ["Cl", "4a", 0, 0.044, 0.713], ["Cl", "4a", 0, 0.2965, 0.3473], ["Cl", "4a", 0, 0.3164, 0.0612], ["Cl", "4a", 0, 0.3684, 0.6853], ["Cl", "4a", 0, 0.4974, 0.9631]], "relaxed_in": "r²SCAN+rVV10", "starting_structure": "a calculated one from the Alexandria database"}, "ground_state": {"method": "r²SCAN+rVV10", "program": "dft", "energy_above_hull_meV_per_atom": 30, "magnetic_order": "none"}, "notes_on_the_results": {"notes": ["The valence band comes within 0.02 eV of its top at Γ too.", "Holes, whose edge lies at the zone-boundary point k = (0, 1, 0): 1.57 mₑ along a, 14.0 along c and over 1900 along b, with a harmonic mean of 4.24. Their band comes within 0.02 eV of that edge at Γ, where the gap counts as direct. Their density-of-states mass, with all bands and valleys, is 6.56 mₑ. At the edge's own wavevector, the next band lies 0.06 eV lower. Among the states within 0.1 eV of the edge, that vertical distance falls to zero."]}, "run_times": {"this_property": ["r²SCAN+rVV10 single point with band energies, 6 runs (18 atoms, 24 k-points): from 14 s (bands at 13 k-points) to 89 s (bands at 320 k-points) on 16 vCPUs (Intel Xeon), summing to 4.3 min.", "r²SCAN+rVV10 single point with band energies (18 atoms, 24 k-points, bands at 1 k-point): 26 s on 4 vCPUs (Intel Xeon).", "BoltzTraP2, band interpolation and Boltzmann transport (18 atoms, 6 bands, 230 irreducible k-points): 9 s on 4 vCPUs (AMD EPYC).", "Together these used 72 vCPU-minutes."]}}